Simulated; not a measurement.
{"formula": "Ba2Cu3CmO6", "space_group": "P4/mmm", "property": "magnetic ordering temperature, exchange couplings and magnons", "method": {"name": "r²SCAN linear response, with a classical Monte Carlo", "program": "The DFT code and UppASD 6.0.2", "known_error": "On insulators it came within a fifth of the measured ordering temperature for 10 of 16 in our first test, but within a quarter for only 3 of 11 in a second, where it gave 0.5 to 5 times the measured one."}, "notes": ["The spins are turned slightly, with all the electrons free to relax, and the energy is mapped on E = −Σ J e·e over pairs of unit vectors, so a positive J favours parallel spins.", "The response is on a k-mesh of 72 points, with 252 empty bands and a smearing of 0.05 eV.", "The response leaves out the U with which the crystal was relaxed.", "The Curie–Weiss temperature is much rougher than an ordering temperature, and can have the wrong sign where couplings compete.", "On Cu, r²SCAN's magnons are probably too high, as Sr₂CuO₂Cl₂'s are by over half.", "An element's sites are numbered as they come in the structure.", "The remaining notes are on the crystal's structure and ground state.", "Nearly all the compounds of Cm from which the hull is built are copies of like elements' compounds, so a missing competing phase is likelier than usual.", "In our tests on ten oxides and oxychlorides of divalent Cu, the gap in r²SCAN with a U missed measured ones by 0.4 eV on average, and was from 1.0 too narrow to 0.4 too wide.", "With spin–orbit coupling a gap in r²SCAN+U is usually too narrow, so it needn't be nearer the real one than the gap without.", "r²SCAN+U can choose the wrong magnetic order, or give one to a crystal that really has none."], "caution": "Some of these results are doubtful; see the notes after them.", "structure": {"cell": {"a": 3.891, "c": 11.904}, "sites": [["Ba", "2g", 0, 0, 0.1922], ["Cu", "1c", 0.5, 0.5, 0], ["Cu", "2h", 0.5, 0.5, 0.3549], ["Cm", "1b", 0, 0, 0.5], ["O", "2h", 0.5, 0.5, 0.1521], ["O", "4i", 0, 0.5, 0.3728]], "relaxed_in": "r²SCAN+U (U = 3 eV on Cu)", "starting_structure": "a calculated one, made by putting other elements into a structure from the Materials Project or the Crystallography Open Database, with its cell estimated from like compounds, by learned potentials and a fit to DFT's volumes"}, "values": {"neel_temperature_K": null}, "ground_state": {"method": "r²SCAN+U", "program": "dft", "energy_above_hull_meV_per_atom": 0, "magnetic_order": "antiferromagnetic"}, "notes_on_the_results": {"notes": ["Because of the f moments of Cm, none of the figures below is given as a value.", "In this calculation it is an insulator, with a gap of 0.19 eV. That is judged on a k-mesh, between whose points so narrow a gap may close. Its spins are Cu2 0.63 and Cm 6.95 μB, with what they induce around them. Spin–orbit coupling is left out, and the functional describes the f moments of Cm badly, so what follows may be far from the truth.", "The chief couplings in meV, each with the first atom's number of such neighbours and how their spins lie: Cu2–Cm −2.6 (4 at 3.25 Å, half opposed); Cu2–Cu2 −1.1 (1 at 3.45 Å, opposed), −18.5 (4 at 3.89 Å, opposed), +5.6 (4 at 5.50 Å, parallel), −5.9 (4 at 7.78 Å, parallel), −0.02 (1 at 8.45 Å, opposed), −1.2 (8 at 8.70 Å, opposed); Cm–Cm −2.1 (4 at 3.89 Å, opposed). They are chosen by strength, number and nearness, and the strongest left out is Cu2–Cu2 +2.3 (4 at 11.00 Å, parallel).", "All of one atom's couplings add up to: Cu2 +88.2, Cm +8.24 meV. In such a sum each counts as positive where it favours this order. The model fades them out between 7 and 14 Å, and each sum is of the faded ones, though the chief couplings are given whole. In the model, parallel spins lie 64 meV per spin above this order, with the structure held.", "In the model this order is stable against every small turn, so no spiral, canting or other order lies lower.", "In a classical Monte Carlo (UppASD) it orders at 14 K, against 341 K in mean field. In one direction its order has next to no stiffness, since its layers or chains are hardly coupled or since couplings cancel, and a lone layer or chain of such spins never quite orders. So the Monte Carlo's figure is only an estimate: the temperature at which the order spreads across the finite sample that was simulated, or across one of its layers. Whether and where the real crystal orders would depend on its anisotropy and on quantum fluctuations, which are left out. The Curie–Weiss temperature is −49 K for these classical spins.", "Magnons, by UppASD's linear spin-wave theory without anisotropy: their band is 414 meV wide, and a softer mode lies below the long waves, so no speed is given for them. The highest magnons lie above this calculation's gap of about 0.19 eV, though the theory assumes that they lie far below the electrons' own excitations. So their bandwidth may be far too high.", "With the same couplings, quantum spins that all had one S would have mean-field and Curie–Weiss temperatures (S + 1)/S times as large as these classical ones. But the model's moments differ in size, and if the real spins do too, no such factor holds.", "The remaining notes are on the crystal's structure and ground state.", "One compound that might be among its lowest competing phases, Ba₁₀Cu₁₅Cm₅O₃₃ (structure by analogy, space group P-1, with 63 atoms in its primitive cell), went uncalculated, so the energy above the hull may be too low.", "The ground state's band edges weren't searched for again with spin–orbit coupling, so its gap with that may be too wide."]}, "run_times": {"this_property": ["r²SCAN single point (24 atoms, 75 k-points, spin-polarised, light settings): 4.2 min on 4 vCPUs (Intel Xeon).", "r²SCAN single point with exchange couplings (24 atoms, 72 k-points, spin-polarised): 27 min on 16 vCPUs (Intel Xeon).", "UppASD, classical Heisenberg Monte Carlo temperature scan with the model's ground state and spin waves (6 spins and 542 couplings per cell, supercells of some thousands of spins): 2.1 min on 16 vCPUs (AMD EPYC).", "Together these used 8.0 vCPU-hours."]}}